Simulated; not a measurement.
{"formula": "BaAgZn2", "space_group": "Cmcm", "property": "plasma frequency and Fermi velocity", "method": {"name": "r²SCAN", "program": "The DFT code and BoltzTraP2 26.3.1", "known_error": "In our tests on 28 metals, its plasma frequencies missed the measured ones by 13% in the median and were mostly too high, most of all in the magnets Fe and FeSn, at 1.7 and 2.6 times the measured."}, "notes": ["BoltzTraP2 interpolated the bands from 484 irreducible k-points. The sums over the Fermi surface are at 300 K, without spin–orbit coupling. The plasma frequency is Drude's, unscreened. All electrons are taken to have one mean free path λ, which isn't calculated. Correlations that make electrons heavier are left out."], "structure": {"cell": {"a": 4.289, "b": 11.905, "c": 7.86}, "sites": [["Ba", "4c", 0, 0.0435, 0.25], ["Ag", "4c", 0, 0.7719, 0.25], ["Zn", "8f", 0, 0.3161, 0.0605]], "relaxed_in": "r²SCAN", "starting_structure": "a calculated one from the Alexandria database"}, "values": {"plasma_frequency_eV": 3.96, "rms_fermi_velocity_1e5_m_per_s": 5.43, "resistivity_times_mean_free_path_1e-16_ohm_m2": 19.1, "lowest_plasma_frequency_eV": 2.65, "highest_plasma_frequency_eV": 4.65, "resistivity_times_mean_free_path_along_best_axis_1e-16_ohm_m2": 13.6, "resistivity_times_mean_free_path_along_worst_axis_1e-16_ohm_m2": 34.5}, "ground_state": {"method": "r²SCAN", "program": "dft", "energy_above_hull_meV_per_atom": 74, "magnetic_order": "none"}, "notes_on_the_results": {"notes": ["The plasma frequency is 4.65 eV along a, 4.29 along c and 2.65 along b, with a root mean square of 3.96. On their own k-mesh, these sums have 0.51 states per eV and atom at the Fermi level.", "The resistivity times λ is 13.6 × 10⁻¹⁶ Ω m² along a, 18.3 along c and 34.5 along b, with a harmonic mean of 19.1."]}, "run_times": {"this_property": ["r²SCAN single point with band energies (8 atoms, 240 k-points, bands at 83 k-points): 33 s on 4 vCPUs (Intel Xeon).", "r²SCAN single point with band energies, 4 runs (8 atoms, 240 k-points): from 8 s (bands at 192 k-points) to 23 s (bands at 320 k-points) on 16 vCPUs (Intel Xeon), summing to 57 s.", "BoltzTraP2, band interpolation and Boltzmann transport, 3 runs (8 atoms, 6 bands): from 5 s (83 irreducible k-points) to 6 s (484 irreducible k-points) on 4 vCPUs (AMD EPYC), summing to 17 s.", "Together these used 19 vCPU-minutes."]}}